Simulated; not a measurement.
{"formula": "Sc2Se2S", "space_group": "C2/m", "property": "Bader charges", "method": {"name": "r²SCAN, with Bader's analysis of the density", "program": "our DFT code", "known_error": "In our tests on over 100 crystals, our DFT code's and VASP's mean charges of an element differed by 0.01 e in the median, and by about 0.3 e at most, in perchlorates, where our DFT code's match a calculation with all the electrons."}, "notes": ["A Bader charge is not an oxidation state: in a salt it's usually smaller, and in an alloy it also counts how the atoms share the space.", "Our own script averages the atoms' charges, and gives any maximum of the density on a bond between two like atoms of a non-metal or metalloid to those atoms."], "structure": {"cell": {"a": 6.526, "b": 11.458, "c": 6.487, "beta": 107.19}, "sites": [["Sc", "2a", 0, 0, 0], ["Sc", "2d", 0, 0.5, 0.5], ["Sc", "4g", 0, 0.3375, 0], ["Se", "8j", 0.2423, 0.164, 0.2519], ["S", "4i", 0.2745, 0, 0.7683]], "relaxed_in": "r²SCAN", "starting_structure": "a calculated one, made by putting other elements into a structure from the Materials Project or the Crystallography Open Database and relaxing it with the learned potential PET-OMat"}, "values": {"mean_charges_e": {"Sc": 1.83, "Se": -1.19, "S": -1.27}, "mean_basin_volumes_Å3": {"Sc": 10.5, "Se": 32.8, "S": 29.2}}, "ground_state": {"method": "r²SCAN", "program": "our DFT code", "energy_above_hull_meV_per_atom": 8, "magnetic_order": "none"}, "notes_on_the_results": {"notes": ["The remaining notes are on the crystal's structure and ground state.", "At its size, the gap in r²SCAN is typically 20 to 40% too narrow, by our tests, and can be under half the real one."]}, "run_times": {"this_property": ["Our DFT code, r²SCAN single point with Bader charges (10 atoms, 192 k-points): 13 s on 4 vCPUs (AMD EPYC)."]}}